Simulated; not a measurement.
{"material": "amorphous Nb₁O₁.₈₂N₀.₄₅ on 4H-SiC", "family": "amorphous insulators on GaN and silicon carbide", "design": {"channel": "4H-SiC", "host": "Nb", "guest": null, "share": 0.4, "nitrogen": 0.2}, "what": "one periodic stack of amorphous Nb₁O₁.₈₂N₀.₄₅ and 4H-SiC(0001), with two interfaces", "formula": "Nb29C120H24N15O62Si120", "method": "Quenched from the melt with the learned potential PET-MAD, and partly relaxed in r²SCAN with the channel's inner planes held. The barriers use this stack's line-up, HSE06 edges for the channel, and dielectric-dependent PBE0 edges for the vibrating glass. The channel is two mirrored halves, whose backs are capped with hydrogen and face each other across a gap.", "check_against_measurements": {"summary": "Barriers for holes were compared with 18 photoemission values from three groups, mostly of simple oxides on GaN. A change of insulator within one group's values was 0.63 eV off, against 1.03 eV for predicting no change, but among the metal oxides alone it was hardly better than predicting no change. Barriers for electrons failed the same check (1.6 eV off, no better than no change), and oxynitrides, the interface's own dipole and the other properties are unchecked.", "properties": {"barrier for holes": {"bar": "missed, with an error in a change of 0.63 eV, where 0.5 was allowed and predicting no change gives 1.03", "least_change_taken_as_resolved": "0.65 eV"}}, "failed": {"barrier for electrons": "an error in a change of 1.63 eV, against a bar of 0.50 and 1.60 for predicting no change"}}, "known_limit": "Against 12 measured cases on GaN and SiC, ten of this method's conduction edges were within about 0.8 eV, as often high as low. MgO's was about 3 eV too low, and that of an oxide of Al and Ti 1.5 eV too high. So a change in the barrier for electrons between insulators was no better than predicting none.", "caveats": ["By our own rule, a cell is partly crystallised if its cations' strongest Bragg peak is over half a perfect crystal's. Glassy ones have 0.15 to 0.4 of it, and some lie between.", "The hybrid's gaps of these glasses can miss those of real films by about 2 eV either way. Silica's is 9.9 eV against a measured 8.9 (Afanas'ev and Stesmans, 2000), and MgO's barriers on GaN are 2.3 eV for holes and 0.1 for electrons, against a measured 1.2 and 2.8 (Supardan and colleagues, 2019)."], "quench_ps": 14.1, "partly_crystallised": false, "strongest_bragg_peak_of_the_cations": 0.431, "barriers_ev": {"electrons": -0.719, "holes": 1.323}, "r2scan_gap_at_one_k_point_ev": 1.567, "largest_force_left_ev_angstrom": 0.5, "structure_from_learned_potential": {"lattice_angstrom": [[9.228, 5.328, 0.0], [-9.228, 5.328, 0.0], [0.0, 0.0, 46.114]], "sites_fractional": [["Si", 0.0014, 0.4986, 0.5942], ["Si", 0.1709, 0.8348, 0.594], ["Si", 0.0006, 0.001, 0.5919], ["Si", 0.1628, 0.3278, 0.5957], ["Si", 0.3349, 0.6658, 0.5943], ["Si", 0.3362, 0.1683, 0.5952], ["Si", 0.5025, 0.5041, 0.5955], ["Si", 0.666, 0.8329, 0.5947], ["Si", 0.5009, 0.9992, 0.5939], ["Si", 0.6645, 0.3319, 0.595], ["Si", 0.84, 0.6679, 0.5938], ["Si", 0.83, 0.1649, 0.5927], ["C", 0.168, 0.6662, 0.5807], ["C", 0.3352, 0.0016, 0.5806], ["C", 0.1693, 0.1674, 0.5806], ["C", 0.3322, 0.4972, 0.5818], ["C", 0.4999, 0.8314, 0.5803], ["C", 0.5007, 0.3367, 0.5813], ["C", 0.6706, 0.668, 0.5815], ["C", 0.8314, 0.9981, 0.5799], ["C", 0.6648, 0.1669, 0.58], ["C", 0.8339, 0.4981, 0.5813], ["C", 0.0038, 0.8344, 0.5802], ["C", 0.9995, 0.3316, 0.5806], ["Si", 0.1671, 0.6667, 0.5398], ["Si", 0.3336, 0.0004, 0.5398], ["Si", 0.1677, 0.1674, 0.5398], ["Si", 0.333, 0.4991, 0.5403], ["Si", 0.4999, 0.8329, 0.5397], ["Si", 0.4999, 0.3341, 0.5402], ["Si", 0.6672, 0.6668, 0.5401], ["Si", 0.8324, 0.9993, 0.5393], ["Si", 0.666, 0.1669, 0.5395], ["Si", 0.8331, 0.4992, 0.54], ["Si", 0.0009, 0.8334, 0.5394], ["Si", 0.0001, 0.3332, 0.5397], ["C", 0.1667, 0.5, 0.5261], ["C", 0.3333, 0.8333, 0.5261], ["C", 0.1667, 1.0, 0.5261], ["C", 0.3333, 0.3333, 0.5261], ["C", 0.5, 0.6667, 0.5261], ["C", 0.5, 0.1667, 0.5261], ["C", 0.6667, 0.5, 0.5261], ["C", 0.8333, 0.8333, 0.5261], ["C", 0.6667, 1.0, 0.5261], ["C", 0.8333, 0.3333, 0.5261], ["C", 0.0, 0.6667, 0.5261], ["C", 0.0, 0.1667, 0.5261], ["Si", 0.1667, 0.5, 0.4851], ["Si", 0.3333, 0.8333, 0.4851], ["Si", 0.1667, 1.0, 0.4851], ["Si", 0.3333, 0.3333, 0.4851], ["Si", 0.5, 0.6667, 0.4851], ["Si", 0.5, 0.1667, 0.4851], ["Si", 0.6667, 0.5, 0.4851], ["Si", 0.8333, 0.8333, 0.4851], ["Si", 0.6667, 1.0, 0.4851], ["Si", 0.8333, 0.3333, 0.4851], ["Si", 0.0, 0.6667, 0.4851], ["Si", 0.0, 0.1667, 0.4851], ["C", 0.1667, 0.6667, 0.4714], ["C", 0.3333, 0.0, 0.4714], ["C", 0.1667, 0.1667, 0.4714], ["C", 0.3333, 0.5, 0.4714], ["C", 0.5, 0.8333, 0.4714], ["C", 0.5, 0.3333, 0.4714], ["C", 0.6667, 0.6667, 0.4714], ["C", 0.8333, 0.0, 0.4714], ["C", 0.6667, 0.1667, 0.4714], ["C", 0.8333, 0.5, 0.4714], ["C", 0.0, 0.8333, 0.4714], ["C", 0.0, 0.3333, 0.4714], ["Si", 0.1667, 0.6667, 0.4305], ["Si", 0.3333, 0.0, 0.4305], ["Si", 0.1667, 0.1667, 0.4305], ["Si", 0.3333, 0.5, 0.4305], ["Si", 0.5, 0.8333, 0.4305], ["Si", 0.5, 0.3333, 0.4305], ["Si", 0.6667, 0.6667, 0.4305], ["Si", 0.8333, 0.0, 0.4305], ["Si", 0.6667, 0.1667, 0.4305], ["Si", 0.8333, 0.5, 0.4305], ["Si", 0.0, 0.8333, 0.4305], ["Si", 0.0, 0.3333, 0.4305], ["C", 1.0, 0.5, 0.4169], ["C", 0.1667, 0.8333, 0.4169], ["C", 0.0, 0.0, 0.4169], ["C", 0.1667, 0.3333, 0.4169], ["C", 0.3333, 0.6667, 0.4169], ["C", 0.3333, 0.1667, 0.4169], ["C", 0.5, 0.5, 0.4169], ["C", 0.6667, 0.8333, 0.4169], ["C", 0.5, 1.0, 0.4169], ["C", 0.6667, 0.3333, 0.4169], ["C", 0.8333, 0.6667, 0.4169], ["C", 0.8333, 0.1667, 0.4169], ["Si", 1.0, 0.5, 0.3759], ["Si", 0.1667, 0.8333, 0.3759], ["Si", 0.0, 0.0, 0.3759], ["Si", 0.1667, 0.3333, 0.3759], ["Si", 0.3333, 0.6667, 0.3759], ["Si", 0.3333, 0.1667, 0.3759], ["Si", 0.5, 0.5, 0.3759], ["Si", 0.6667, 0.8333, 0.3759], ["Si", 0.5, 1.0, 0.3759], ["Si", 0.6667, 0.3333, 0.3759], ["Si", 0.8333, 0.6667, 0.3759], ["Si", 0.8333, 0.1667, 0.3759], ["C", 0.1667, 0.6667, 0.3622], ["C", 0.3333, 0.0, 0.3622], ["C", 0.1667, 0.1667, 0.3622], ["C", 0.3333, 0.5, 0.3622], ["C", 0.5, 0.8333, 0.3622], ["C", 0.5, 0.3333, 0.3622], ["C", 0.6667, 0.6667, 0.3622], ["C", 0.8333, 0.0, 0.3622], ["C", 0.6667, 0.1667, 0.3622], ["C", 0.8333, 0.5, 0.3622], ["C", 0.0, 0.8333, 0.3622], ["C", 0.0, 0.3333, 0.3622], ["H", 0.1667, 0.6667, 0.339], ["H", 0.3333, 0.0, 0.339], ["H", 0.1667, 0.1667, 0.339], ["H", 0.3333, 0.5, 0.339], ["H", 0.5, 0.8333, 0.339], ["H", 0.5, 0.3333, 0.339], ["H", 0.6667, 0.6667, 0.339], ["H", 0.8333, 0.0, 0.339], ["H", 0.6667, 0.1667, 0.339], ["H", 0.8333, 0.5, 0.339], ["H", 0.0, 0.8333, 0.339], ["H", 0.0, 0.3333, 0.339], ["Si", 0.9989, 0.5118, 0.9977], ["Si", 0.1674, 0.8394, 0.0016], ["Si", 0.0005, 0.0074, 0.0009], ["Si", 0.17, 0.3403, 0.9997], ["Si", 0.3368, 0.6764, 0.9993], ["Si", 0.3386, 0.1725, 0.9989], ["Si", 0.507, 0.5095, 0.9989], ["Si", 0.6718, 0.8407, 0.0012], ["Si", 0.501, 0.0042, 0.9995], ["Si", 0.6693, 0.3356, 0.9989], ["Si", 0.8312, 0.6714, 0.0021], ["Si", 0.8334, 0.1699, 0.0], ["C", 0.1678, 0.6712, 0.0133], ["C", 0.3357, 0.0054, 0.0136], ["C", 0.1715, 0.1731, 0.0132], ["C", 0.3373, 0.5071, 0.012], ["C", 0.5026, 0.8395, 0.0136], ["C", 0.5034, 0.3398, 0.0125], ["C", 0.6671, 0.6718, 0.015], ["C", 0.8356, 0.0064, 0.0149], ["C", 0.6669, 0.1691, 0.0136], ["C", 0.8324, 0.5036, 0.0136], ["C", 0.9998, 0.8386, 0.0143], ["C", 0.0017, 0.3418, 0.0122], ["Si", 0.1665, 0.6667, 0.0543], ["Si", 0.3341, 0.0012, 0.0545], ["Si", 0.1678, 0.1679, 0.0543], ["Si", 0.3341, 0.5013, 0.0539], ["Si", 0.5003, 0.8346, 0.0545], ["Si", 0.5007, 0.3346, 0.0539], ["Si", 0.6664, 0.667, 0.0552], ["Si", 0.8336, 0.0012, 0.0551], ["Si", 0.6666, 0.1668, 0.0544], ["Si", 0.8331, 0.5, 0.0544], ["Si", 0.9998, 0.8343, 0.055], ["Si", 0.0002, 0.3353, 0.0538], ["C", 0.1667, 0.5, 0.0681], ["C", 0.3333, 0.8333, 0.0681], ["C", 0.1667, 1.0, 0.0681], ["C", 0.3333, 0.3333, 0.0681], ["C", 0.5, 0.6667, 0.0681], ["C", 0.5, 0.1667, 0.0681], ["C", 0.6667, 0.5, 0.0681], ["C", 0.8333, 0.8333, 0.0681], ["C", 0.6667, 1.0, 0.0681], ["C", 0.8333, 0.3333, 0.0681], ["C", 0.0, 0.6667, 0.0681], ["C", 0.0, 0.1667, 0.0681], ["Si", 0.1667, 0.5, 0.1092], ["Si", 0.3333, 0.8333, 0.1092], ["Si", 0.1667, 1.0, 0.1092], ["Si", 0.3333, 0.3333, 0.1092], ["Si", 0.5, 0.6667, 0.1092], ["Si", 0.5, 0.1667, 0.1092], ["Si", 0.6667, 0.5, 0.1092], ["Si", 0.8333, 0.8333, 0.1092], ["Si", 0.6667, 1.0, 0.1092], ["Si", 0.8333, 0.3333, 0.1092], ["Si", 0.0, 0.6667, 0.1092], ["Si", 0.0, 0.1667, 0.1092], ["C", 0.1667, 0.6667, 0.1229], ["C", 0.3333, 0.0, 0.1229], ["C", 0.1667, 0.1667, 0.1229], ["C", 0.3333, 0.5, 0.1229], ["C", 0.5, 0.8333, 0.1229], ["C", 0.5, 0.3333, 0.1229], ["C", 0.6667, 0.6667, 0.1229], ["C", 0.8333, 0.0, 0.1229], ["C", 0.6667, 0.1667, 0.1229], ["C", 0.8333, 0.5, 0.1229], ["C", 0.0, 0.8333, 0.1229], ["C", 0.0, 0.3333, 0.1229], ["Si", 0.1667, 0.6667, 0.1638], ["Si", 0.3333, 0.0, 0.1638], ["Si", 0.1667, 0.1667, 0.1638], ["Si", 0.3333, 0.5, 0.1638], ["Si", 0.5, 0.8333, 0.1638], ["Si", 0.5, 0.3333, 0.1638], ["Si", 0.6667, 0.6667, 0.1638], ["Si", 0.8333, 0.0, 0.1638], ["Si", 0.6667, 0.1667, 0.1638], ["Si", 0.8333, 0.5, 0.1638], ["Si", 0.0, 0.8333, 0.1638], ["Si", 0.0, 0.3333, 0.1638], ["C", 1.0, 0.5, 0.1773], ["C", 0.1667, 0.8333, 0.1773], ["C", 0.0, 0.0, 0.1773], ["C", 0.1667, 0.3333, 0.1773], ["C", 0.3333, 0.6667, 0.1773], ["C", 0.3333, 0.1667, 0.1773], ["C", 0.5, 0.5, 0.1773], ["C", 0.6667, 0.8333, 0.1773], ["C", 0.5, 1.0, 0.1773], ["C", 0.6667, 0.3333, 0.1773], ["C", 0.8333, 0.6667, 0.1773], ["C", 0.8333, 0.1667, 0.1773], ["Si", 1.0, 0.5, 0.2184], ["Si", 0.1667, 0.8333, 0.2184], ["Si", 0.0, 0.0, 0.2184], ["Si", 0.1667, 0.3333, 0.2184], ["Si", 0.3333, 0.6667, 0.2184], ["Si", 0.3333, 0.1667, 0.2184], ["Si", 0.5, 0.5, 0.2184], ["Si", 0.6667, 0.8333, 0.2184], ["Si", 0.5, 1.0, 0.2184], ["Si", 0.6667, 0.3333, 0.2184], ["Si", 0.8333, 0.6667, 0.2184], ["Si", 0.8333, 0.1667, 0.2184], ["C", 0.1667, 0.6667, 0.2321], ["C", 0.3333, 0.0, 0.2321], ["C", 0.1667, 0.1667, 0.2321], ["C", 0.3333, 0.5, 0.2321], ["C", 0.5, 0.8333, 0.2321], ["C", 0.5, 0.3333, 0.2321], ["C", 0.6667, 0.6667, 0.2321], ["C", 0.8333, 0.0, 0.2321], ["C", 0.6667, 0.1667, 0.2321], ["C", 0.8333, 0.5, 0.2321], ["C", 0.0, 0.8333, 0.2321], ["C", 0.0, 0.3333, 0.2321], ["H", 0.1667, 0.6667, 0.2553], ["H", 0.3333, 0.0, 0.2553], ["H", 0.1667, 0.1667, 0.2553], ["H", 0.3333, 0.5, 0.2553], ["H", 0.5, 0.8333, 0.2553], ["H", 0.5, 0.3333, 0.2553], ["H", 0.6667, 0.6667, 0.2553], ["H", 0.8333, 0.0, 0.2553], ["H", 0.6667, 0.1667, 0.2553], ["H", 0.8333, 0.5, 0.2553], ["H", 0.0, 0.8333, 0.2553], ["H", 0.0, 0.3333, 0.2553], ["O", 0.3355, 0.4911, 0.7432], ["O", 0.5808, 0.3775, 0.8017], ["O", 0.3561, 0.0089, 0.6782], ["Nb", 0.3299, 0.8525, 0.6575], ["O", 0.3111, 0.0483, 0.7977], ["O", 0.5144, 0.5341, 0.6312], ["O", 0.1543, 0.5936, 0.8528], ["O", 0.3613, 0.1746, 0.9634], ["N", 0.0574, 0.3567, 0.688], ["O", 0.6492, 0.6676, 0.7647], ["O", 0.4417, 0.825, 0.8145], ["Nb", 0.5306, 0.6623, 0.6623], ["O", 0.2016, 0.2033, 0.6879], ["N", 0.7545, 0.1072, 0.8327], ["Nb", 0.8933, 0.0388, 0.8326], ["O", 0.1993, 0.6749, 0.6755], ["Nb", 0.1375, 0.9288, 0.8268], ["Nb", 0.4036, 0.2389, 0.7853], ["O", 0.348, 0.175, 0.6305], ["N", 0.9946, 0.9497, 0.8064], ["O", 0.3729, 0.1872, 0.9025], ["O", 0.2797, 0.7082, 0.9049], ["Nb", 0.815, 0.7219, 0.8762], ["O", 0.1484, 0.849, 0.9117], ["O", 0.86, 0.0582, 0.6752], ["Nb", 0.5008, 0.2092, 0.6599], ["N", 0.1383, 0.314, 0.6332], ["O", 0.6655, 0.2985, 0.9094], ["N", 0.0614, 0.1232, 0.9096], ["Nb", 0.4244, 0.821, 0.9299], ["N", 0.9801, 0.5387, 0.9608], ["O", 0.2889, 0.4048, 0.884], ["Nb", 0.5362, 0.5233, 0.7386], ["O", 0.9915, 0.245, 0.7947], ["O", 0.5634, 0.7782, 0.9183], ["Nb", 0.1485, 0.4865, 0.6564], ["O", 0.4935, 0.0046, 0.9633], ["N", 0.9377, 0.5771, 0.9054], ["Nb", 0.2433, 0.6912, 0.8191], ["O", 0.5137, 0.8333, 0.6744], ["Nb", 0.6675, 0.691, 0.9381], ["O", 0.6958, 0.4752, 0.7339], ["Nb", 0.4069, 0.0633, 0.8757], ["O", 0.8732, 0.7951, 0.9199], ["O", 0.1056, 0.2529, 0.7425], ["O", 0.8707, 0.6765, 0.6289], ["Nb", 0.2079, 0.3547, 0.7086], ["O", 0.9448, 0.3014, 0.9186], ["O", 0.6544, 0.8321, 0.6303], ["O", 0.3367, 0.6628, 0.6303], ["O", 0.6441, 0.597, 0.9028], ["O", 0.2501, 0.0946, 0.8528], ["Nb", 0.6861, 0.391, 0.8357], ["O", 0.5329, 0.5361, 0.9632], ["O", 0.998, 0.0254, 0.9659], ["Nb", 0.8889, 0.5639, 0.7354], ["O", 0.9315, 0.7144, 0.76], ["O", 0.9994, 0.0092, 0.627], ["N", 0.722, 0.5648, 0.8508], ["O", 0.6476, 0.1577, 0.6774], ["Nb", 0.2098, 0.2191, 0.8825], ["Nb", 0.0444, 0.1324, 0.6598], ["Nb", 0.8503, 0.8417, 0.7723], ["O", 0.5105, 0.3394, 0.6834], ["O", 0.648, 0.3242, 0.6302], ["O", 0.0157, 0.4991, 0.6296], ["O", 0.0506, 0.1729, 0.8517], ["O", 0.8989, 0.9488, 0.7425], ["O", 0.3465, 0.7, 0.9642], ["Nb", 0.9147, 0.7498, 0.6672], ["O", 0.168, 0.3329, 0.9638], ["Nb", 0.6767, 0.0275, 0.6571], ["O", 0.9337, 0.432, 0.7538], ["Nb", 0.8451, 0.3901, 0.9312], ["N", 0.6571, 0.1557, 0.7796], ["O", 0.1386, 0.7705, 0.8047], ["Nb", 0.0115, 0.1851, 0.9422], ["N", 0.4767, 0.0095, 0.9092], ["O", 0.2106, 0.5503, 0.7915], ["O", 0.8361, 0.1654, 0.9647], ["O", 0.8255, 0.6813, 0.9663], ["Nb", 0.5073, 0.1773, 0.9371], ["Nb", 0.0015, 0.7265, 0.9396], ["O", 0.3351, 0.5167, 0.6772], ["O", 0.427, 0.3039, 0.7469], ["Nb", 0.1822, 0.3668, 0.777], ["O", 0.74, 0.9192, 0.7943], ["O", 0.8118, 0.1508, 0.6277], ["O", 0.2972, 0.8819, 0.8556], ["N", 0.2877, 0.3127, 0.7991], ["O", 0.8022, 0.8773, 0.8585], ["O", 0.9394, 0.6347, 0.697], ["N", 0.859, 0.4242, 0.8184], ["O", 0.5551, 0.6148, 0.7052], ["N", 0.6712, 0.3175, 0.9618], ["Nb", 0.8497, 0.3051, 0.7883], ["Nb", 0.1094, 0.7021, 0.8824], ["O", 0.5571, 0.1974, 0.8525], ["O", 0.6812, 0.8401, 0.9664], ["O", 0.7381, 0.7315, 0.6717], ["O", 0.1851, 0.8362, 0.6297], ["O", 0.156, 0.8392, 0.9664], ["Nb", 0.6213, 0.9982, 0.8042], ["N", 0.5033, 0.9933, 0.6311], ["O", 0.0357, 0.9367, 0.6751], ["N", 0.015, 0.7884, 0.8586]]}, "structure_after_r2scan": {"lattice_angstrom": [[9.228, 5.328, 0.0], [-9.228, 5.328, 0.0], [0.0, 0.0, 46.114]], "sites_fractional": [["Si", 0.9992, 0.4987, 0.5938], ["Si", 0.1695, 0.8336, 0.5934], ["Si", 0.9999, 0.0003, 0.5919], ["Si", 0.1625, 0.3305, 0.5946], ["Si", 0.3326, 0.665, 0.5942], ["Si", 0.3353, 0.1667, 0.5951], ["Si", 0.5009, 0.503, 0.5954], ["Si", 0.6639, 0.8318, 0.5946], ["Si", 0.4994, 0.9983, 0.5943], ["Si", 0.6639, 0.331, 0.5956], ["Si", 0.8369, 0.6677, 0.5944], ["Si", 0.8309, 0.1633, 0.5935], ["C", 0.1664, 0.6654, 0.5804], ["C", 0.3344, 0.001, 0.5805], ["C", 0.169, 0.1674, 0.5807], ["C", 0.3323, 0.4982, 0.5816], ["C", 0.4983, 0.8312, 0.5805], ["C", 0.5001, 0.3357, 0.5817], ["C", 0.6684, 0.667, 0.5816], ["C", 0.8308, 0.9971, 0.58], ["C", 0.6657, 0.1664, 0.5809], ["C", 0.8316, 0.4982, 0.5817], ["C", 0.002, 0.8335, 0.5806], ["C", 0.9973, 0.3313, 0.5804], ["Si", 0.1669, 0.6664, 0.5396], ["Si", 0.3337, 0.0003, 0.5397], ["Si", 0.1677, 0.1673, 0.5397], ["Si", 0.3331, 0.4994, 0.5401], ["Si", 0.4995, 0.8329, 0.5397], ["Si", 0.4999, 0.3339, 0.5403], ["Si", 0.6669, 0.6666, 0.5401], ["Si", 0.8322, 0.9991, 0.5394], ["Si", 0.6664, 0.1667, 0.5399], ["Si", 0.8325, 0.4991, 0.5401], ["Si", 0.0004, 0.8332, 0.5395], ["Si", 0.9993, 0.3328, 0.5396], ["C", 0.1667, 0.5, 0.5261], ["C", 0.3333, 0.8333, 0.5261], ["C", 0.1667, 1.0, 0.5261], ["C", 0.3333, 0.3333, 0.5261], ["C", 0.5, 0.6667, 0.5261], ["C", 0.5, 0.1667, 0.5261], ["C", 0.6667, 0.5, 0.5261], ["C", 0.8333, 0.8333, 0.5261], ["C", 0.6667, 1.0, 0.5261], ["C", 0.8333, 0.3333, 0.5261], ["C", 0.0, 0.6667, 0.5261], ["C", 0.0, 0.1667, 0.5261], ["Si", 0.1667, 0.5, 0.4851], ["Si", 0.3333, 0.8333, 0.4851], ["Si", 0.1667, 1.0, 0.4851], ["Si", 0.3333, 0.3333, 0.4851], ["Si", 0.5, 0.6667, 0.4851], ["Si", 0.5, 0.1667, 0.4851], ["Si", 0.6667, 0.5, 0.4851], ["Si", 0.8333, 0.8333, 0.4851], ["Si", 0.6667, 1.0, 0.4851], ["Si", 0.8333, 0.3333, 0.4851], ["Si", 0.0, 0.6667, 0.4851], ["Si", 0.0, 0.1667, 0.4851], ["C", 0.1667, 0.6667, 0.4714], ["C", 0.3333, 0.0, 0.4714], ["C", 0.1667, 0.1667, 0.4714], ["C", 0.3333, 0.5, 0.4714], ["C", 0.5, 0.8333, 0.4714], ["C", 0.5, 0.3333, 0.4714], ["C", 0.6667, 0.6667, 0.4714], ["C", 0.8333, 0.0, 0.4714], ["C", 0.6667, 0.1667, 0.4714], ["C", 0.8333, 0.5, 0.4714], ["C", 0.0, 0.8333, 0.4714], ["C", 0.0, 0.3333, 0.4714], ["Si", 0.1667, 0.6667, 0.4305], ["Si", 0.3333, 0.0, 0.4305], ["Si", 0.1667, 0.1667, 0.4305], ["Si", 0.3333, 0.5, 0.4305], ["Si", 0.5, 0.8333, 0.4305], ["Si", 0.5, 0.3333, 0.4305], ["Si", 0.6667, 0.6667, 0.4305], ["Si", 0.8333, 0.0, 0.4305], ["Si", 0.6667, 0.1667, 0.4305], ["Si", 0.8333, 0.5, 0.4305], ["Si", 0.0, 0.8333, 0.4305], ["Si", 0.0, 0.3333, 0.4305], ["C", 1.0, 0.5, 0.4169], ["C", 0.1667, 0.8333, 0.4169], ["C", 0.0, 0.0, 0.4169], ["C", 0.1667, 0.3333, 0.4169], ["C", 0.3333, 0.6667, 0.4169], ["C", 0.3333, 0.1667, 0.4169], ["C", 0.5, 0.5, 0.4169], ["C", 0.6667, 0.8333, 0.4169], ["C", 0.5, 1.0, 0.4169], ["C", 0.6667, 0.3333, 0.4169], ["C", 0.8333, 0.6667, 0.4169], ["C", 0.8333, 0.1667, 0.4169], ["Si", 1.0, 0.5, 0.3759], ["Si", 0.1667, 0.8333, 0.3759], ["Si", 0.0, 0.0, 0.3759], ["Si", 0.1667, 0.3333, 0.3759], ["Si", 0.3333, 0.6667, 0.3759], ["Si", 0.3333, 0.1667, 0.3759], ["Si", 0.5, 0.5, 0.3759], ["Si", 0.6667, 0.8333, 0.3759], ["Si", 0.5, 1.0, 0.3759], ["Si", 0.6667, 0.3333, 0.3759], ["Si", 0.8333, 0.6667, 0.3759], ["Si", 0.8333, 0.1667, 0.3759], ["C", 0.1667, 0.6667, 0.3622], ["C", 0.3333, 0.0, 0.3622], ["C", 0.1667, 0.1667, 0.3622], ["C", 0.3333, 0.5, 0.3622], ["C", 0.5, 0.8333, 0.3622], ["C", 0.5, 0.3333, 0.3622], ["C", 0.6667, 0.6667, 0.3622], ["C", 0.8333, 0.0, 0.3622], ["C", 0.6667, 0.1667, 0.3622], ["C", 0.8333, 0.5, 0.3622], ["C", 0.0, 0.8333, 0.3622], ["C", 0.0, 0.3333, 0.3622], ["H", 0.1667, 0.6667, 0.339], ["H", 0.3333, 0.0, 0.339], ["H", 0.1667, 0.1667, 0.339], ["H", 0.3333, 0.5, 0.339], ["H", 0.5, 0.8333, 0.339], ["H", 0.5, 0.3333, 0.339], ["H", 0.6667, 0.6667, 0.339], ["H", 0.8333, 0.0, 0.339], ["H", 0.6667, 0.1667, 0.339], ["H", 0.8333, 0.5, 0.339], ["H", 0.0, 0.8333, 0.339], ["H", 0.0, 0.3333, 0.339], ["Si", 0.9972, 0.5051, 0.9982], ["Si", 0.1641, 0.8351, 0.001], ["Si", 0.998, 0.004, 0.0002], ["Si", 0.1692, 0.3367, 0.0001], ["Si", 0.3346, 0.6712, 0.9997], ["Si", 0.3365, 0.1679, 0.9986], ["Si", 0.5054, 0.5048, 0.9997], ["Si", 0.6693, 0.8349, 0.0001], ["Si", 0.5007, 0.0015, 0.0008], ["Si", 0.6648, 0.3308, 0.9991], ["Si", 0.8311, 0.6675, 0.0027], ["Si", 0.8335, 0.171, 0.9999], ["C", 0.1661, 0.6681, 0.013], ["C", 0.3329, 0.001, 0.0134], ["C", 0.1695, 0.1689, 0.0128], ["C", 0.3361, 0.5037, 0.0125], ["C", 0.5016, 0.8353, 0.0134], ["C", 0.5003, 0.3352, 0.0127], ["C", 0.6667, 0.669, 0.015], ["C", 0.8326, 0.0037, 0.0137], ["C", 0.6667, 0.1674, 0.014], ["C", 0.8307, 0.4992, 0.0137], ["C", 0.9987, 0.8368, 0.0142], ["C", 0.0019, 0.3386, 0.0127], ["Si", 0.1662, 0.6662, 0.0543], ["Si", 0.3331, 0.0002, 0.0545], ["Si", 0.1676, 0.1669, 0.0542], ["Si", 0.3339, 0.5006, 0.0541], ["Si", 0.5005, 0.8337, 0.0544], ["Si", 0.5001, 0.3336, 0.0541], ["Si", 0.6663, 0.6669, 0.0552], ["Si", 0.8328, 0.0006, 0.0545], ["Si", 0.6668, 0.1667, 0.0546], ["Si", 0.8325, 0.4989, 0.0545], ["Si", 0.9998, 0.8343, 0.0549], ["Si", 0.0003, 0.3347, 0.054], ["C", 0.1667, 0.5, 0.0681], ["C", 0.3333, 0.8333, 0.0681], ["C", 0.1667, 1.0, 0.0681], ["C", 0.3333, 0.3333, 0.0681], ["C", 0.5, 0.6667, 0.0681], ["C", 0.5, 0.1667, 0.0681], ["C", 0.6667, 0.5, 0.0681], ["C", 0.8333, 0.8333, 0.0681], ["C", 0.6667, 1.0, 0.0681], ["C", 0.8333, 0.3333, 0.0681], ["C", 0.0, 0.6667, 0.0681], ["C", 0.0, 0.1667, 0.0681], ["Si", 0.1667, 0.5, 0.1092], ["Si", 0.3333, 0.8333, 0.1092], ["Si", 0.1667, 1.0, 0.1092], ["Si", 0.3333, 0.3333, 0.1092], ["Si", 0.5, 0.6667, 0.1092], ["Si", 0.5, 0.1667, 0.1092], ["Si", 0.6667, 0.5, 0.1092], ["Si", 0.8333, 0.8333, 0.1092], ["Si", 0.6667, 1.0, 0.1092], ["Si", 0.8333, 0.3333, 0.1092], ["Si", 0.0, 0.6667, 0.1092], ["Si", 0.0, 0.1667, 0.1092], ["C", 0.1667, 0.6667, 0.1229], ["C", 0.3333, 0.0, 0.1229], ["C", 0.1667, 0.1667, 0.1229], ["C", 0.3333, 0.5, 0.1229], ["C", 0.5, 0.8333, 0.1229], ["C", 0.5, 0.3333, 0.1229], ["C", 0.6667, 0.6667, 0.1229], ["C", 0.8333, 0.0, 0.1229], ["C", 0.6667, 0.1667, 0.1229], ["C", 0.8333, 0.5, 0.1229], ["C", 0.0, 0.8333, 0.1229], ["C", 0.0, 0.3333, 0.1229], ["Si", 0.1667, 0.6667, 0.1638], ["Si", 0.3333, 0.0, 0.1638], ["Si", 0.1667, 0.1667, 0.1638], ["Si", 0.3333, 0.5, 0.1638], ["Si", 0.5, 0.8333, 0.1638], ["Si", 0.5, 0.3333, 0.1638], ["Si", 0.6667, 0.6667, 0.1638], ["Si", 0.8333, 0.0, 0.1638], ["Si", 0.6667, 0.1667, 0.1638], ["Si", 0.8333, 0.5, 0.1638], ["Si", 0.0, 0.8333, 0.1638], ["Si", 0.0, 0.3333, 0.1638], ["C", 1.0, 0.5, 0.1773], ["C", 0.1667, 0.8333, 0.1773], ["C", 0.0, 0.0, 0.1773], ["C", 0.1667, 0.3333, 0.1773], ["C", 0.3333, 0.6667, 0.1773], ["C", 0.3333, 0.1667, 0.1773], ["C", 0.5, 0.5, 0.1773], ["C", 0.6667, 0.8333, 0.1773], ["C", 0.5, 1.0, 0.1773], ["C", 0.6667, 0.3333, 0.1773], ["C", 0.8333, 0.6667, 0.1773], ["C", 0.8333, 0.1667, 0.1773], ["Si", 1.0, 0.5, 0.2184], ["Si", 0.1667, 0.8333, 0.2184], ["Si", 0.0, 0.0, 0.2184], ["Si", 0.1667, 0.3333, 0.2184], ["Si", 0.3333, 0.6667, 0.2184], ["Si", 0.3333, 0.1667, 0.2184], ["Si", 0.5, 0.5, 0.2184], ["Si", 0.6667, 0.8333, 0.2184], ["Si", 0.5, 1.0, 0.2184], ["Si", 0.6667, 0.3333, 0.2184], ["Si", 0.8333, 0.6667, 0.2184], ["Si", 0.8333, 0.1667, 0.2184], ["C", 0.1667, 0.6667, 0.2321], ["C", 0.3333, 0.0, 0.2321], ["C", 0.1667, 0.1667, 0.2321], ["C", 0.3333, 0.5, 0.2321], ["C", 0.5, 0.8333, 0.2321], ["C", 0.5, 0.3333, 0.2321], ["C", 0.6667, 0.6667, 0.2321], ["C", 0.8333, 0.0, 0.2321], ["C", 0.6667, 0.1667, 0.2321], ["C", 0.8333, 0.5, 0.2321], ["C", 0.0, 0.8333, 0.2321], ["C", 0.0, 0.3333, 0.2321], ["H", 0.1667, 0.6667, 0.2553], ["H", 0.3333, 0.0, 0.2553], ["H", 0.1667, 0.1667, 0.2553], ["H", 0.3333, 0.5, 0.2553], ["H", 0.5, 0.8333, 0.2553], ["H", 0.5, 0.3333, 0.2553], ["H", 0.6667, 0.6667, 0.2553], ["H", 0.8333, 0.0, 0.2553], ["H", 0.6667, 0.1667, 0.2553], ["H", 0.8333, 0.5, 0.2553], ["H", 0.0, 0.8333, 0.2553], ["H", 0.0, 0.3333, 0.2553], ["O", 0.3294, 0.4061, 0.7401], ["O", 0.5363, 0.2802, 0.805], ["O", 0.3515, 0.9987, 0.6786], ["Nb", 0.3208, 0.8432, 0.6571], ["O", 0.2906, 0.9498, 0.795], ["O", 0.5073, 0.5261, 0.6317], ["O", 0.1213, 0.5047, 0.8537], ["O", 0.3576, 0.1635, 0.9629], ["N", 0.0377, 0.3416, 0.6855], ["O", 0.6327, 0.565, 0.757], ["O", 0.4236, 0.744, 0.8157], ["Nb", 0.5176, 0.6448, 0.6636], ["O", 0.177, 0.1859, 0.6825], ["N", 0.7272, 0.9931, 0.8349], ["Nb", 0.8569, 0.9151, 0.8338], ["O", 0.1923, 0.6708, 0.6766], ["Nb", 0.1161, 0.8336, 0.8248], ["Nb", 0.3831, 0.1401, 0.7821], ["O", 0.3503, 0.1704, 0.6307], ["N", 0.9623, 0.8409, 0.8054], ["O", 0.3652, 0.1254, 0.8981], ["O", 0.26, 0.6227, 0.9037], ["Nb", 0.7854, 0.6035, 0.8793], ["O", 0.1443, 0.7854, 0.9098], ["O", 0.8437, 0.0395, 0.6771], ["Nb", 0.4977, 0.1906, 0.6591], ["N", 0.1372, 0.3234, 0.6318], ["O", 0.6611, 0.2321, 0.9111], ["N", 0.1142, 0.1472, 0.9109], ["Nb", 0.405, 0.7542, 0.9261], ["N", 0.9769, 0.5192, 0.9606], ["O", 0.2956, 0.3317, 0.8636], ["Nb", 0.5219, 0.4233, 0.729], ["O", 0.9695, 0.1695, 0.7914], ["O", 0.5605, 0.7315, 0.9151], ["Nb", 0.1373, 0.4845, 0.6563], ["O", 0.4981, 0.0049, 0.965], ["N", 0.9082, 0.5264, 0.9057], ["Nb", 0.2289, 0.6, 0.821], ["O", 0.5039, 0.8219, 0.6747], ["Nb", 0.6717, 0.67, 0.9384], ["O", 0.6944, 0.3899, 0.7301], ["Nb", 0.3829, 0.9772, 0.8756], ["O", 0.8679, 0.7547, 0.9181], ["O", 0.0704, 0.21, 0.7368], ["O", 0.8563, 0.6753, 0.6297], ["Nb", 0.1876, 0.3285, 0.7065], ["O", 0.9473, 0.2777, 0.9164], ["O", 0.6506, 0.8314, 0.6302], ["O", 0.3295, 0.6602, 0.6305], ["O", 0.6313, 0.5309, 0.9081], ["O", 0.2294, 0.0016, 0.8508], ["Nb", 0.6608, 0.2816, 0.8339], ["O", 0.5324, 0.5249, 0.9643], ["O", 0.9922, 0.0195, 0.9651], ["Nb", 0.8861, 0.4973, 0.7307], ["O", 0.9126, 0.627, 0.7588], ["O", 0.0013, 0.0119, 0.6272], ["N", 0.6956, 0.4401, 0.8561], ["O", 0.645, 0.1446, 0.6776], ["Nb", 0.2081, 0.1555, 0.8756], ["Nb", 0.0205, 0.1425, 0.6562], ["Nb", 0.8174, 0.7441, 0.77], ["O", 0.4972, 0.3037, 0.6881], ["O", 0.6466, 0.3188, 0.6311], ["O", 0.0085, 0.4997, 0.6293], ["O", 0.0152, 0.0517, 0.853], ["O", 0.8763, 0.8588, 0.7412], ["O", 0.3395, 0.6829, 0.9643], ["Nb", 0.8902, 0.7306, 0.6694], ["O", 0.1713, 0.3324, 0.9642], ["Nb", 0.6688, 0.0085, 0.6579], ["O", 0.9318, 0.3672, 0.7498], ["Nb", 0.8325, 0.3444, 0.9341], ["N", 0.6396, 0.0754, 0.7804], ["O", 0.1205, 0.6703, 0.8049], ["Nb", 0.029, 0.1842, 0.9406], ["N", 0.452, 0.9413, 0.9108], ["O", 0.2116, 0.4598, 0.7941], ["O", 0.8434, 0.1871, 0.9642], ["O", 0.8282, 0.6702, 0.9669], ["Nb", 0.4979, 0.1456, 0.9384], ["Nb", 0.9974, 0.6963, 0.9394], ["O", 0.3179, 0.5069, 0.6781], ["O", 0.4246, 0.2169, 0.7446], ["Nb", 0.1598, 0.2811, 0.7744], ["O", 0.7075, 0.8184, 0.7923], ["O", 0.8245, 0.1443, 0.6292], ["O", 0.2766, 0.7913, 0.8559], ["N", 0.2417, 0.1874, 0.7918], ["O", 0.7667, 0.7549, 0.8583], ["O", 0.9163, 0.5999, 0.6947], ["N", 0.8375, 0.3376, 0.8145], ["O", 0.5372, 0.55, 0.6999], ["N", 0.6578, 0.3045, 0.9617], ["Nb", 0.8337, 0.2318, 0.7826], ["Nb", 0.087, 0.6229, 0.8821], ["O", 0.5423, 0.091, 0.8516], ["O", 0.675, 0.8222, 0.9649], ["O", 0.721, 0.7368, 0.6745], ["O", 0.1849, 0.8337, 0.6289], ["O", 0.1433, 0.8265, 0.9657], ["Nb", 0.6032, 0.9118, 0.8045], ["N", 0.5011, 0.9961, 0.6316], ["O", 0.0252, 0.9063, 0.6762], ["N", 0.995, 0.6997, 0.8572]]}, "definitions": "The barrier for holes is the channel's valence edge less the insulator's, and that for electrons is the insulator's conduction edge less the channel's. By our own rule, the glass's valence edge passes over one filled level for every 20 anions, which in oxides usually puts it 0.2 to 0.7 eV under the highest, and with nitrogen can put it further. Its conduction edge passes over up to as many empty levels that are spread over fewer than ten atoms.", "run_times": ["r²SCAN and HSE06 on the channel's crystal (8 atoms): 8 s on 16 vCPUs (Intel Xeon).", "melt, quench and vibrations of the glass with PET-MAD, 6 runs (101 atoms): 862 to 1,415 s each on 4 vCPUs (AMD EPYC, Intel Xeon).", "r²SCAN relaxation of the glass in the DFT code, 6 runs (101 atoms): 266 to 658 s each on 16 vCPUs (AMD EPYC).", "levels of the glass in the DFT code, once with HSE06 and twice with dielectric-dependent PBE0, 6 runs (101 atoms): 251 to 495 s each on 16 vCPUs (AMD EPYC, Intel Xeon).", "melt and quench of the insulator on the channel with PET-MAD, 10 runs (274 atoms): 786 to 1,863 s each on 16 vCPUs (AMD EPYC, Intel Xeon).", "r²SCAN relaxation of the stack in the DFT code, 10 runs (370 atoms): 234 to 941 s each on 16 vCPUs (AMD EPYC, Intel Xeon)."]}